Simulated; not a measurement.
{"formula": "NaMg3Al6Si6O18(BO3)3(OH)4", "space_group": "R3m", "property": "large polarons", "method": {"name": "r²SCAN, by Fröhlich's model and Feynman's solution of it, from the band masses, the Born charges and the vibrations at Γ", "program": "dft", "known_error": "In our tests on six simple semiconductors and halides, the electrons' coupling lay within 20% of the value that follows from measurements in five (listed by Devreese, arXiv:cond-mat/0004497) and was half of it in CuCl (whose measured phonon we took from memory), and holes, edges of d or f bands and compounds of Pb, Bi or Po weren't tested."}, "notes": ["Masses are in electron masses, at the polar phonons' energy from each band edge, and α is the Fröhlich coupling. The model leaves out short-range forces, which can trap a carrier whatever its α.", "Here k is in the reciprocal vectors of the cell that is given.", "The remaining notes are on the crystal's structure and ground state.", "The gap in r²SCAN is typically 20 to 30% too narrow, by our tests."], "structure": {"cell": {"a": 15.968, "c": 7.185}, "sites": [["Na", "3a", 0, 0, 0.0007], ["Mg", "9b", 0.0632, 0.9368, 0.6303], ["Al", "18c", 0.0352, 0.405, 0.3109], ["H", "3a", 0, 0, 0.3476], ["H", "9b", 0.1346, 0.8654, 0.8797], ["Si", "18c", 0.0018, 0.1923, 0.259], ["B", "9b", 0.2233, 0.7767, 0.47], ["O", "3a", 0, 0, 0.4801], ["O", "9b", 0.0925, 0.9075, 0.1688], ["O", "9b", 0.1351, 0.8649, 0.7453], ["O", "9b", 0.2405, 0.7595, 0.8562], ["O", "9b", 0.2716, 0.7284, 0.4459], ["O", "18c", 0.0093, 0.1984, 0.4809], ["O", "18c", 0.0483, 0.3811, 0.8422], ["O", "18c", 0.1228, 0.3952, 0.4809]], "relaxed_in": "r²SCAN", "starting_structure": "a calculated one from the Materials Cloud three-dimensional crystals database, as copied in the data set Massive Atomic Diversity"}, "values": {"electron_frohlich_coupling": 2.04, "electron_polaron_binding_meV": 193, "electron_polaron_mass_m_e": 0.79, "hole_frohlich_coupling": 5.94, "hole_polaron_binding_meV": null, "hole_polaron_mass_m_e": null, "mean_longitudinal_polar_phonon_meV": 92}, "ground_state": {"method": "r²SCAN", "program": "dft", "energy_above_hull_meV_per_atom": 0, "magnetic_order": "none"}, "notes_on_the_results": {"notes": ["ε∞ is 2.63 and ε₀ is 6.48, and 1/ε∞ − 1/ε₀, as a mean over directions, is 0.226. The longitudinal polar modes that screen most lie between 53 and 158 meV.", "Electrons, at Γ: the conductivity mass is 0.53, and α uses ⟨√m⟩² = 0.52. Summed over the polar modes, α is 2.04, and with a mean phonon of 92 meV the length √(ħ/2mω) is 8.9 Å. The polaron is bound by 193 meV, and its mass is 0.79.", "Holes, at the zone-boundary point k = (0, 1, 0.5): the conductivity mass is 5.5, and α uses ⟨√m⟩² = 4.5. Summed over the polar modes, α is 5.94, and with a mean phonon of 92 meV the length √(ħ/2mω) is 3.0 Å. The polaron is bound by 608 meV, and its mass is 49. With the band's anisotropy, the coupling adds to the polaron's mass, to first order, as α = 6.95 would in a round band. By direction and band, the masses run from about 2.7 to 15 or more, so one mass stands for them only roughly. The polaron's binding and mass count as no value, since so strongly coupled a carrier may well trap itself and hop, which a large polaron's model doesn't describe. Many carriers would lie further from the edge than the band was followed, so the conductivity mass and the polaron's mass are rough.", "Each band within 0.12 eV of an edge is calculated out to 0.4 Å⁻¹ from it, and interpolated smoothly between the calculated directions. The conductivity mass is from the carriers' mean squared speed in those bands, by Boltzmann's weights. Their kT is set to two fifths of the phonons' energy, so that a parabolic band's current would be carried at that energy.", "For the coupling and the range of masses, a band is taken as a parabola in each direction, which understates α and the polaron's mass where it flattens further out. Where it doesn't reach the phonons' energy, the parabola is fitted where it comes nearest to that, and is rough. In the coupling, a split-off band counts by its Boltzmann factor at 300 K, or is left out if it's over 0.04 eV away and flat in some direction. A polaron's mass is the conductivity mass times the factor that Feynman's whole solution gives for the ellipsoid that best fits its band."]}, "run_times": {"this_property": ["r²SCAN DFPT Γ-point phonons, permittivity and Born charges with their ground state (54 atoms, 28 k-points, further k-points of its own for the field's response): 2.5 min on 16 vCPUs (AMD EPYC).", "r²SCAN single point with band energies, 2 runs (54 atoms, 28 k-points, bands at 56 k-points): 65 to 70 s each on 16 vCPUs (Intel Xeon).", "Together these used 77 vCPU-minutes."]}}